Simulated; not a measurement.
{"formula": "CaYAg3", "space_group": "Cmcm", "property": "optical response and colour of a metal", "method": {"name": "r²SCAN", "program": "dft", "known_error": "In our tests on 21 metals, its reflectance near 633 nm missed the measured one by 4 percentage points in the median, but by 19 to 28 in copper, TiN and AuAl₂, and in an earlier test by 38 in VN."}, "notes": ["The spectrum is that of independent particles, without local fields or spin–orbit coupling. The free electrons' damping isn't calculated, but taken as 0.1 eV. The transitions between bands are smeared by 0.1 eV, and their lifetimes, which would smooth peaks and dips, are left out.", "A reflectance is a flat surface's at normal incidence, and the colour is that of its mirror reflection in daylight. They and ε are means over polarisations. The film is free-standing and has that mean ε, and the sunlight is AM1.5G. The sphere is far smaller than the wavelength, and a value for a range is a mean over photon energy.", "r²SCAN puts the filled d bands of Ag too high, so any transitions from them begin too low, in a true metal by some tenths of an eV.", "The lowest plasmon is taken as the first energy at which ε₁ rises through zero with an ε₂ under 2, or under 5 if that zero is sharp. The strongest peak of energy loss can lie far higher. Over 8 eV ε₁ often grazes zero, so the plasmon can be many eV wide, and another zero could have counted. Its energy hasn't been tested against measurement."], "structure": {"cell": {"a": 3.634, "b": 27.9, "c": 4.716}, "sites": [["Ca", "4c", 0, 0.2064, 0.25], ["Y", "4c", 0, 0.9277, 0.25], ["Ag", "4c", 0, 0.3283, 0.25], ["Ag", "4c", 0, 0.5225, 0.25], ["Ag", "4c", 0, 0.6182, 0.25]], "relaxed_in": "r²SCAN", "starting_structure": "a guess, made by putting other elements into a known structure and scaling its cell"}, "values": {"unscreened_plasma_energy_of_free_electrons_eV": 4.34, "least_unscreened_plasma_energy_over_polarisations_eV": 3.63, "polarisation_of_plasmon_and_onset": "along c", "lowest_plasmon_eV": 9.98, "interband_onset_eV": null, "reflectance_percent": {"450 nm": 57, "550 nm": 68, "633 nm": 73, "650 nm": 74}, "permittivity_at_633_nm": {"ε1": -11, "ε2": 8.4}, "interband_ε2": {"0.5 eV": 76, "0.75 eV": 54, "1 eV": 35, "1.25 eV": 23, "1.5 eV": 16, "2 eV": 7.9, "3 eV": 4.2, "5 eV": 4.5}, "plasmonic_quality_−ε1/ε2_at_633_nm": 1.3, "colour_CIELAB": {"L*": 86, "a*": -1, "b*": 10, "C*": 10}, "sunlight_absorbed_by_an_opaque_piece_percent": 28, "daylight_through_a_10_nm_film_percent": 45, "width_of_hyperbolic_range_eV": 0.0, "absorption_of_a_small_sphere_in_water_um2_per_um3": {"400 to 700 nm": 41, "700 to 1350 nm": 4.0}, "mean_interband_ε2_from_800_to_2500_nm": 38}, "ground_state": {"method": "r²SCAN", "program": "dft", "energy_above_hull_meV_per_atom": 72, "magnetic_order": "none"}, "notes_on_the_results": {"notes": ["The free electrons' plasma energy is 4.34 eV (3.6 along a, 4.3 along b and 5.0 along c). The plasmon is given for light polarised along c, where the crystal conducts best. That polarisation's ε₁ first rises through zero at 3.82 eV, but with an ε₂ of 3.3 that is too damped to count as a plasmon. With such a loss a zero counts only if its width is under a fifth of its energy, and this one's width is 2.17 eV. The lowest zero that is sharp, or has little loss, is the plasmon at 9.98 eV.", "Up to 8 eV, the mean ε₂ of the transitions between bands has a local peak of 5.0 at 5.4 eV. For light polarised along c, the ε₂ of the transitions between bands is already over 1 at 0.3 eV, the lowest energy that is looked at, so no onset is given. A clear window, in which it stays under 1 just above the plasmon, is looked for only where the plasmon lies under 5 eV.", "At 633 nm, by axis, ε is −10 + 12i along a, −12 + 6.7i along b and −11 + 6.9i along c. Depending on the polarisation, it reflects 67% along a, 78% along b and 74% along c, a contrast of 11 points.", "Between 0.5 and 5 eV, a small sphere of it in water absorbs with its most prominent peak at 3.24 eV, where its cross-section for each volume is 85 μm² per μm³ and ε is −2.2 + 2.8i for the polarisation that absorbs most. The sphere's plasmon needs ε₁ near −3.5 and a small ε₂.", "From 5.26 eV to 5.88 eV, ε₁ is negative for one polarisation and positive for another, and that is the widest of several such stretches. But to count as hyperbolic it has to be larger in size than ε₂ in both, and no such range is 0.05 eV wide. Within that stretch it comes nearest at 5.37 eV, where ε is 0.63 + 3.8i along a, −1.1 + 5.9i along b and 1.0 + 5.5i along c."]}, "run_times": {"this_property": ["r²SCAN single point with independent-particle optics (10 atoms, 405 k-points, 167 bands, k·p interpolation between the k-points): 2.7 min on 4 vCPUs (AMD EPYC)."]}}